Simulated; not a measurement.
{"formula": "Rb2AuGaH6", "space_group": "Cm", "property": "relaxed structure and formation energy", "method": {"name": "r²SCAN", "program": "dft", "known_error": "On compounds other than oxides and halides in our tests, it missed measured formation enthalpies by 0.06 eV per atom and volumes by 1.6% on average. Its competing phases and elements may have used any of our builds. Put on one zero, their energies agreed within 0.13 meV per atom in nine of ten, but about one magnetic run in fifty ended in another state."}, "notes": ["A learned potential took the relaxation's first steps, and DFT finished it. No distortion of lower symmetry was looked for, except any that an order of spins or orbitals brings, so the crystal may be unstable against one.", "The values with spin–orbit coupling rest on a further run, with no atom moved. All the others leave it out.", "The hull is built from a list of measured and predicted phases of these elements, in the same method. Most of those were relaxed by a learned potential and then loosely by DFT, which in a few left the potential's cell as it was.", "In our tests the cohesive energies of 22 transition metals missed by 0.4 eV per atom on average, and a compound carries its elements' errors in proportion.", "The formation energy leaves out zero-point energy, which matters with so much hydrogen.", "A label such as H1 counts that element's sites, in the structure's order.", "The formation energy is relative to bcc Rb, fcc Au, α-Ga and H₂ molecules.", "Our list of phases has no other structure of this formula, so none was compared.", "The gap in r²SCAN is typically 20 to 30% too narrow, by our tests.", "With spin–orbit coupling a gap in r²SCAN is usually too narrow, so it needn't be nearer the real one than the gap without."], "structure": {"cell": {"a": 8.514, "b": 8.515, "c": 6.152, "beta": 125.43}, "sites": [["Rb", "4b", 0, 0.2457, 0], ["Au", "2a", 0.0841, 0, 0.586], ["Ga", "2a", 0.5141, 0, 0.513], ["H", "2a", 0.2198, 0, 0.9133], ["H", "2a", 0.6495, 0, 0.4127], ["H", "2a", 0.6517, 0, 0.8313], ["H", "2a", 0.9466, 0, 0.2598], ["H", "4b", 0.3898, 0.1555, 0.4186]], "relaxed_in": "r²SCAN", "before_relaxation": {"source": "a calculated one from the Alexandria database", "space_group": "Cm", "cell": {"a": 8.568, "b": 8.56, "c": 6.197, "beta": 125.88}, "sites": [["Rb", "4b", 0, 0.2476, 0], ["Au", "2a", 0.0757, 0, 0.5762], ["Ga", "2a", 0.5109, 0, 0.5082], ["H", "2a", 0.213, 0, 0.9071], ["H", "2a", 0.648, 0, 0.4103], ["H", "2a", 0.6493, 0, 0.8288], ["H", "2a", 0.9374, 0, 0.2467], ["H", "4b", 0.3862, 0.1563, 0.4118]]}}, "values": {"formation_energy_eV_per_atom": -0.25, "energy_above_hull_meV_per_atom": 32, "cohesive_energy_eV_per_atom": 2.43, "band_gap_eV": 4.25, "gap_is_direct": false, "least_direct_gap_eV": 4.32, "density_g_per_cm3": 4.05, "volume_Å3_per_atom": 18.17, "magnetic_order": "none", "formation_energy_with_spin_orbit_eV_per_atom": -0.248, "band_gap_with_spin_orbit_eV": 4.09, "least_direct_gap_with_spin_orbit_eV": 4.11, "dimensions_of_bonding": 3, "is_polar": true, "nearest_neighbours_Å": {"Ga–H": 1.58, "Au–H": 1.64, "Rb–H": 2.83}, "neighbours": {"Rb": "9 H at 2.83 to 3.32 Å", "Au": "2 H at 1.64 Å (179° apart)", "Ga": "4 H (2 at 1.58, 1 at 1.59 and 1 at 1.60 Å) [GaH₄ tetrahedron, angles 107 to 114°]", "H1": "1 Au at 1.64 Å and 4 Rb (2 at 3.03 and 2 at 3.05 Å)", "H2": "1 Ga at 1.59 Å and 2 Rb at 3.00 Å", "H3": "1 Ga at 1.60 Å and 4 Rb (2 at 3.00 and 2 at 3.27 Å)", "H4": "1 Au at 1.64 Å and 2 Rb at 2.83 Å", "H5": "1 Ga at 1.58 Å and 3 Rb (1 at 2.89, 1 at 3.24 and 1 at 3.32 Å)"}, "shortest_distances_of_other_pairs_Å": {"Rb–Au": 3.64, "Rb–Ga": 3.75, "Au–Ga": 3.94}, "lowest_mixture_of_other_formulas": [{"formula": "RbGaH4", "space_group": "Pnma", "share_of_atoms": 0.6, "formation_energy_eV_per_atom": -0.262, "structure_is_from": "the Materials Project"}, {"formula": "RbAuH2", "space_group": "I4/mcm", "share_of_atoms": 0.4, "formation_energy_eV_per_atom": -0.31, "structure_is_from": "our own calculations"}], "energy_above_that_mixture_meV_per_atom": 32}, "notes_on_the_results": {"notes": ["No moments survive from a start with parallel spins.", "The band gap is indirect, from the zone-boundary point k = (0, 0, 0.5) to a point near k = (0.01, 0.48, −0.03). The least direct gap lies at a point near k = (0.57, 0.57, −0.24). Here k is in the reciprocal axes of the conventional cell."]}, "run_times": {"relaxation_and_ground_state": ["The learned potential PET-MAD, first guess at the structure, which DFT may not use (10 atoms): 16 s on 4 vCPUs (AMD EPYC).", "r²SCAN single point, 3 runs (10 atoms): from 10 s (36 k-points) to 33 s (6×6×6 k-mesh) on 4 vCPUs (Intel Xeon), summing to 65 s.", "r²SCAN relaxation (10 atoms, 60 k-points, 6 steps): 23 s on 4 vCPUs (Intel Xeon).", "r²SCAN single point with band energies (10 atoms, 60 k-points, bands at 116 k-points): 11 s on 16 vCPUs (Intel Xeon).", "r²SCAN single point with band energies, 3 runs (10 atoms, 60 k-points): from 14 s (bands at 15 k-points) to 27 s (bands at 79 k-points) on 4 vCPUs (Intel Xeon), summing to 58 s.", "r²SCAN+SOC single point with band energies, 2 runs (10 atoms, 36 k-points): 8 s (bands at 13 k-points) and 10 s (with a search for the band edges over many further k-points) on 16 vCPUs (Intel Xeon).", "Together these used 19 vCPU-minutes."]}}